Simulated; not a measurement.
{"formula": "NaSc(SeO3)2", "space_group": "Pnma", "property": "the gap and the moments in a hybrid functional", "method": {"name": "a hybrid functional, starting from the crystal as relaxed in r²SCAN", "program": "dft", "settings": {"hybrid": "B3LYP"}, "run_in": "B3LYP", "as_run": ["The DFT code calculated the crystal as relaxed in r²SCAN, with no atom moved, in B3LYP, which has 20% exact exchange at every range, with parameters fitted to molecules."], "in_general": "Bands and any moments are made self-consistent in the hybrid from the ground state's magnetic order, with atoms held and without spin–orbit coupling. The less a crystal screens, the more exact exchange it needs. In our tests against 125 nonmagnetic solids' measured gaps, HSE06 was mostly nearer where PBE0 gave under 5 eV, which averaged 0.5 too wide. PBE0 was nearer above. Beyond 6.5 eV both fell short. The DFT code gives the levels and the moments, and our own scripts find the band edges among them."}, "notes": ["The DFT code calculated the crystal as relaxed in r²SCAN, with no atom moved, in B3LYP, which has 20% exact exchange at every range, with parameters fitted to molecules."], "values": {"band_gap_by_B3LYP_in_eV": 5.72}, "structure": {"cell": {"a": 12.793, "b": 5.497, "c": 8.149}, "sites": [["Na", "4c", 0.1073, 0.25, 0.0129], ["Sc", "4c", 0.4008, 0.25, 0.2008], ["Se", "4c", 0.2081, 0.25, 0.4952], ["Se", "4c", 0.4293, 0.25, 0.7826], ["O", "4c", 0.336, 0.25, 0.4383], ["O", "4c", 0.476, 0.25, 0.9766], ["O", "8d", 0.0037, 0.5131, 0.1974], ["O", "8d", 0.2102, 0.0079, 0.625]], "relaxed_in": "r²SCAN", "starting_structure": "a measured one from the Crystallography Open Database"}, "notes_on_the_results": {"notes": ["Band gap (B3LYP): 5.72 eV, indirect, from Γ to the zone-boundary point k = (0, 0, 0.5). The least direct gap is 5.81 eV, at Γ. r²SCAN's own gap is 4.32 eV, and its least direct gap is 4.37 eV. Here k is in the reciprocal axes of the conventional cell."]}, "run_times": {"this_calculation": ["B3LYP single point with band energies (40 atoms, 18 k-points, bands at 6 k-points): 39 s on 32 vCPUs (AMD EPYC)."]}}